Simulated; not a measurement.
{"formula": "SiC", "space_group": "R3m", "property": "point defect", "of": {"defect": "Ni on Si's site", "site": ["Si", "3a", 0, 0, 0]}, "method": {"name": "r²SCAN supercell at one k-point, searched from several starting structures in PBEsol, corrected for its size, and set against HSE06's band edges", "program": "VASP 6.6.1, with our DFT code for the band edges and the permittivity, and pydefect 0.10.1 for the correction", "known_error": "Twenty-nine levels of Ti to Cu, nearly all in tetrahedral semiconductors, were 0.2 eV from measured ones on average, but both in gaps of over 3.5 eV were 0.8 too high; formation energies were 0.5 eV off for Schottky and Frenkel pairs, nearly all in halides, and a like calculation of neutral oxygen vacancies was 0.8 eV off."}, "notes": ["Only the nearest neighbours are listed, so longer bonds may be left out.", "The remaining notes are on the crystal's structure and ground state.", "The gap in r²SCAN is typically 20 to 30% too narrow, by our tests."], "caution": "Some of these results are doubtful; see the notes after them.", "values": {"stable_charges": null, "transition_levels": null, "formation_energy_with_fermi_level_at_valence_band_top_eV": null, "formation_energy_with_fermi_level_in_mid_gap_eV": null}, "structure": {"cell": {"a": 3.078, "c": 68.004}, "sites": [["Si", "3a", 0, 0, 0], ["Si", "3a", 0, 0, 0.0741], ["Si", "3a", 0, 0, 0.1482], ["Si", "3a", 0, 0, 0.2223], ["Si", "3a", 0, 0, 0.2963], ["Si", "3a", 0, 0, 0.4445], ["Si", "3a", 0, 0, 0.5926], ["Si", "3a", 0, 0, 0.7037], ["Si", "3a", 0, 0, 0.8519], ["C", "3a", 0, 0, 0.0278], ["C", "3a", 0, 0, 0.1019], ["C", "3a", 0, 0, 0.1759], ["C", "3a", 0, 0, 0.25], ["C", "3a", 0, 0, 0.3241], ["C", "3a", 0, 0, 0.4723], ["C", "3a", 0, 0, 0.6205], ["C", "3a", 0, 0, 0.7316], ["C", "3a", 0, 0, 0.8797]], "relaxed_in": "r²SCAN", "starting_structure": "a measured one from the Crystallography Open Database"}, "ground_state": {"method": "r²SCAN", "program": "our DFT code", "energy_above_hull_meV_per_atom": 0, "magnetic_order": "none"}, "notes_on_the_results": {"notes": ["Charges from +2 to −4 were calculated, in a supercell of 162 atoms whose images lie 9.2 Å apart. There, at one mean-value k-point, away from Γ, VASP relaxed 33 defect structures with PBEsol, and then, with r²SCAN, the best at each charge that the defect held. A relaxation stops, often at its first step in the second functional, once it is predicted to gain under 4 meV more in the first or 8 meV in the second, and that gain is counted. One that runs out of steps may have up to 50 meV left. The size correction (after Kumagai and Oba) uses a static permittivity of 9.8 to 10.3 by axis. Of three sites it is on the one that is lowest at a charge of −2, by 0.06 and 0.24 eV in PBEsol. Its other charges were started only there, and on another site its levels may differ. Of the nine sites that Si has, only three were calculated.", "The band edges are HSE06's, by our DFT code, 2.9 eV apart. Aligned by the mean electrostatic potential, HSE06's valence-band top lies 0.49 eV below r²SCAN's, and its conduction-band bottom 0.03 eV above r²SCAN's, whose gap is 2.40 eV with the supercell's settings. Unless it is said below, a deep level stays put while those edges move, so its depth changes by that edge's shift.", "The defect's levels aren't settled, since at a charge of −3 and −4 a run didn't finish or didn't settle.", "The study goes on without counting those runs of the defect, so none of the numbers below is settled. That leaves no calculated state at a charge of −3, though one there may be stable. It may lie far lower, so any formation energy below may be far too high, and any charge beyond those that were calculated is a guess. As the Fermi level rises through the gap, the defect's charge goes from +2 to +1, then 0, then −1, then −2. (+2/+1) lies 0.38 eV above the valence-band top and 2.54 eV below the conduction-band bottom. (+1/0) lies 0.82 eV above the valence-band top and 2.10 eV below the conduction-band bottom. (0/−1) lies 1.50 eV above the valence-band top and 1.42 eV below the conduction-band bottom. (−1/−2) lies 2.65 eV above the valence-band top and 0.27 eV below the conduction-band bottom.", "At a charge of −2, with two unpaired electrons and 78% of the atoms' spin on one Ni, it has 4 C at 2.00 Å, where Si had 4 C at 1.89 Å. At a charge of −1, with three unpaired electrons and 66% of the atoms' spin on one Ni, it has 4 C at 1.97 Å, where Si had 4 C at 1.89 Å. At a charge of 0, with two unpaired electrons and 66% of the atoms' spin on one Ni, it has 4 C at 1.95 Å, where Si had 4 C at 1.89 Å. At a charge of +1, with one unpaired electron and 64% of the atoms' spin on one Ni, it has 4 C at 1.93 Å, where Si had 4 C at 1.89 Å. At a charge of +2, it has 4 C at 1.92 Å, where Si had 4 C at 1.89 Å.", "Formation energy, not settled: 4.04 eV with the Fermi level in mid-gap (2.84 eV at the valence-band top and 2.35 eV at the conduction-band bottom), under the conditions of growth that favour the defect most, with chemical potentials, counted from the elements at 0 K, of −0.49 eV for Ni and −0.60 eV for Si, in equilibrium with elemental C and solid Ni₂Si from the Materials Project.", "At a charge of −1 the defect can capture a hole from the valence-band top, which frees 1.50 eV. Its luminescence isn't settled, since its levels aren't, so these numbers are only for information. The atoms then move, by 0.7 amu^½ Å in mass-weighted distance, and give 0.24 eV to phonons, so the emission peaks at 1.26 eV. Of that relaxation, 0.04 eV is the correction for the cell's size, mostly for the ions' polarisation beyond it. The motion and its forces are only those within the cell. By the forces that set off that motion, the phonons' mean energy is 89 meV, and so the Huang–Rhys factor is 2.6. That makes the band 0.34 eV wide at half its height in the cold, and 0.35 eV at 300 K. The two states' parabolas cross 1.7 eV up, which is the classical barrier to capture without light. Any error in HSE06's gap passes into these energies.", "At a charge of −3 and −4 at least one starting structure didn't settle, or rearranged the whole cell, and is left out. Where Ni has a partly filled d or f shell, its levels are less sure, since r²SCAN misplaces such a shell. That near the conduction-band bottom, and at so high a charge, (−1/−2) may not lie in the gap at all, given the error of the correction for the cell's size."]}, "run_times": {"this_property": ["Our DFT code, r²SCAN single point (18 atoms, 64 k-points): 4 s on 4 vCPUs (Intel Xeon 6975P-C).", "Our DFT code, HSE06 single point with band energies (18 atoms, 64 k-points, bands at 2 k-points): 58 s on 16 vCPUs (Intel Xeon).", "Our DFT code, r²SCAN single point with band energies (18 atoms, 100 k-points, bands at 4 k-points): 8 s on 4 vCPUs (AMD EPYC).", "Our DFT code, r²SCAN DFPT Γ-point phonons, permittivity and Born charges with their ground state (18 atoms, 64 k-points, further k-points of its own for the field's response): 91 s on 4 vCPUs (Intel Xeon 6975P-C).", "pydefect, finite-size charge corrections, 30 runs: 2 to 5 s each on 4 vCPUs, summing to 1.7 min.", "Its runs, timed or not, include those on the perfect crystal, and any on an element, but not those behind its hull of competing phases."]}}